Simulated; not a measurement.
{"formula": "Sr2LaMn2O7", "space_group": "I4/mmm", "property": "magnetic moments under pressure", "method": {"name": "r²SCAN+U (U = 1.7 eV on Mn), from cells of slightly less and more volume with the shape and atoms relaxed, at 0 K", "program": "dft", "known_error": "In our tests of r²SCAN on three strongly magnetic metals, the net moment's fall with pressure was within 12% of the measured one in two of them, but three times too small in YFe₂, and in 29 crystals whose d ln m/d ln V was 1 or more, another meta-GGA found no magnetic order in half, and typically differed by a factor of two in the rest."}, "notes": ["The remaining notes are on the crystal's structure and ground state.", "r²SCAN+U can choose the wrong magnetic order, or give one to a crystal that really has none."], "caution": "The crystal's structure or ground state is in some doubt; see the notes after the results.", "structure": {"cell": {"a": 3.874, "c": 20.016}, "sites": [["Sr", "4e", 0, 0, 0.1834], ["La", "2a", 0, 0, 0], ["Mn", "4e", 0, 0, 0.402], ["O", "2b", 0, 0, 0.5], ["O", "4e", 0, 0, 0.3068], ["O", "8g", 0, 0.5, 0.0921]], "relaxed_in": "r²SCAN+U (U = 1.7 eV on Mn)", "starting_structure": "a calculated one from the Alexandria database"}, "values": {"log_moment_slope_with_log_volume": 0.34, "hydrostatic_bulk_modulus_GPa": 153}, "ground_state": {"method": "r²SCAN+U", "program": "dft", "energy_above_hull_meV_per_atom": 0, "magnetic_order": "ferromagnetic", "kind_of_order_is_decided_in_this_method": false}, "notes_on_the_results": {"notes": ["With 2% less and more volume (steps of 0.02 in ln V), and the shape and atoms relaxed, in the same magnetic order, the pressure changes by +3.21 and −2.91 GPa, which is a bulk modulus of 153 GPa. Each 1% of volume changes a by 0.34% and c by 0.32%.", "The integral of the spin density's size, which is 0.65 μB per atom, changes by −0.67% when squeezed and by +0.70% when stretched, so d ln m/d ln V is 0.34. The net moment doesn't change.", "The remaining notes are on the crystal's structure and ground state.", "The magnetic order is undecided, since the lowest states are too close to rank with confidence.", "The Mn ions lie on a symmetry axis and, by a rough count from the net moment, may have their d level partly filled, and no run started from a Jahn–Teller distortion that alternates from ion to ion. So r²SCAN+U could have missed a gap that needs such a distortion, or an order of the orbitals or charges.", "The crystal comes out as a metal with its U, which suits insulators: a U favours moments, and an order of charges or orbitals that would open a gap can be missed."]}, "run_times": {"this_property": ["r²SCAN+U relaxation in a fixed cell, 7 runs (12 atoms, 675 k-points, spin-polarised): from 19 s (3 steps) to 32 s (4 steps) on 16 vCPUs (AMD EPYC), summing to 3.0 min."]}}